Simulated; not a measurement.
{"formula": "CsSmTe2", "space_group": "R-3m", "property": "band gap", "method": {"name": "HSE06, without phonons or spin–orbit coupling, but for the values that name the coupling", "program": "our DFT code", "known_error": "In our tests on six semiconductors with 4f electrons in the core, HSE06's gap was narrower than the measured one, mostly an edge of absorption, by 0.35 eV on average and by up to 0.6."}, "notes": ["Real 4f levels can lie within the gap, and absorb light below it.", "Coordinates of k are in the reciprocal axes of the conventional cell.", "The remaining notes are on the crystal's structure and ground state.", "Sm is calculated as trivalent, with its 4f electrons held in the core, so their moment and levels are left out. Its PAW file is pslibrary's, regenerated with an added f projector that was set by agreement with VASP.", "Sm's empty 4f level may really lie below the conduction band, and narrow the gap.", "The ground state's values with spin–orbit coupling are our DFT code's without it, plus the changes that VASP finds in r²SCAN, since our DFT code can't add it with our PAW files that hold 4f electrons in the core."], "caution": "The crystal's structure or ground state is in some doubt; see the notes after the results.", "values": {"band_gap_eV": 1.86, "gap_type": "indirect", "valence_top_at": "Γ", "conduction_bottom_at": "zone-boundary point k = (0, 0.5, 1)", "least_direct_gap_eV": 2.7, "least_direct_gap_at": "zone-boundary point k = (0, 0.5, 1)", "band_gap_with_spin_orbit_eV": 1.56, "least_direct_gap_with_spin_orbit_eV": 2.45}, "structure": {"cell": {"a": 4.57, "c": 26.618}, "sites": [["Cs", "3a", 0, 0, 0], ["Sm", "3b", 0, 0, 0.5], ["Te", "6c", 0, 0, 0.2316]], "relaxed_in": "r²SCAN+rVV10", "starting_structure": "a calculated one from the Alexandria database"}, "ground_state": {"method": "r²SCAN+rVV10", "program": "our DFT code", "energy_above_hull_meV_per_atom": 0, "band_gap_eV": 1.49, "band_gap_with_spin_orbit_eV": 1.19, "magnetic_order_without_4f_moments": "none"}, "notes_on_the_results": {"notes": ["The gap with spin–orbit coupling is HSE06's, less the 0.30 eV that the coupling takes from the gap in VASP's r²SCAN on this structure. That is only an estimate, and may be too wide, since VASP's band edges weren't searched for. The least direct gap with it is estimated in the same way. The coupling can't be added in our DFT code, since our PAW files with 4f electrons in the core are only scalar-relativistic.", "The remaining notes are on the crystal's structure and ground state.", "The ground state's band edges weren't searched for again with spin–orbit coupling, so its gap with that may be too wide."]}, "run_times": {"this_property": ["Our DFT code, HSE06 single point with band energies (4 atoms, 100 k-points, bands at 2 k-points): 38 s on 16 vCPUs (Intel Xeon)."]}}